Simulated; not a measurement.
{"formula": "NiAu2(NH3)2(CN)4", "space_group": "C2/c", "property": "orbital make-up of the electronic states", "method": {"name": "r²SCAN+rVV10, with Löwdin's projections of the states", "program": "our DFT code", "known_error": "In our tests on 61 crystals, our DFT code and VASP agreed within 0.05 eV on a centre and 1 point on a share nine times in ten, but another choice of orbitals often changes a share by 10 to 60% of itself, and typically moves a centre by 0.1 eV, or by 0.3 for an early metal's d and 0.7 for a metal's p."}, "notes": ["Our DFT code projects the states on free atoms' orbitals, made orthogonal by Löwdin's method, and our own script averages over energy, so counts and shares are approximate.", "A shell's centre is the mean energy of the middle 80% of its filled states, over all its element's atoms, and its marks are the means around their 10% and 90% points. Its count includes its share of the bonds, so a formally empty shell has one too.", "What a shell has below the lowest energy that is counted, as in the 2s bands of N, O and F, is left out, so its count can be short.", "Energies are from the valence-band top, and states are counted down to −12 eV. A shell may have gaps between its marks, so its centre is a mean and needn't be a level. Weight in a distant band can pull a mark far out, and the centre too.", "The shares of the highest filled and the lowest empty state are means over any states that are degenerate with them. Those within 0.3 eV can differ, since a flatter band nearby can outweigh that state.", "These states are calculated without spin–orbit coupling, which would split Au 5d.", "The remaining notes are on the crystal's structure and ground state.", "Without a U, the gap in r²SCAN+rVV10 of a compound with moments on an open d shell can be several times too narrow.", "With spin–orbit coupling a gap in r²SCAN+rVV10 is usually too narrow, so it needn't be nearer the real one than the gap without.", "r²SCAN+rVV10 can choose the wrong magnetic order, or give one to a crystal that really has none."], "caution": "Some of these results are doubtful; see the notes after them.", "structure": {"cell": {"a": 17.546, "b": 10.155, "c": 6.017, "beta": 109.64}, "sites": [["Ni", "4c", 0.25, 0.25, 0], ["Au", "4a", 0, 0, 0], ["Au", "4e", 0, 0.289, 0.25], ["C", "8f", 0.0995, 0.2934, 0.5281], ["C", "8f", 0.1085, 0.0756, 0.0521], ["N", "8f", 0.1587, 0.2931, 0.6901], ["N", "8f", 0.1706, 0.1228, 0.0714], ["N", "8f", 0.2081, 0.3931, 0.1793], ["H", "8f", 0.1519, 0.4256, 0.0838], ["H", "8f", 0.2038, 0.353, 0.3294], ["H", "8f", 0.2447, 0.4733, 0.2281]], "relaxed_in": "r²SCAN+rVV10", "starting_structure": "a measured one from the Crystallography Open Database"}, "values": {"filled_shells": {"Ni 3d": {"electrons_per_atom": 8.2, "centre_eV": -2.3, "lower_mark_eV": -5.6, "upper_mark_eV": -1.2}, "Au 5d": {"electrons_per_atom": 9.5, "centre_eV": -3.75, "lower_mark_eV": -6.6, "upper_mark_eV": -2.4}, "C 2p": {"electrons_per_atom": 2.6, "centre_eV": -4.88, "lower_mark_eV": -8.4, "upper_mark_eV": -2.8}, "N 2p": {"electrons_per_atom": 3.9, "centre_eV": -5.37, "lower_mark_eV": -8.0, "upper_mark_eV": -2.8}, "H 1s": {"electrons_per_atom": 0.4, "centre_eV": -7.77, "lower_mark_eV": -8.1, "upper_mark_eV": -6.1}}, "shares_within_0.3_eV_of_the_valence_band_top_percent": {"Au 5d": 51, "C 2p": 8, "N 2p": 5, "Ni 3d": 2, "the rest": 34}, "shares_within_0.3_eV_of_the_conduction_band_bottom_percent": {"N 2p": 27, "C 2p": 26, "Ni 3d": 4, "Au 5d": 2, "H 1s": 1, "the rest": 40}, "shares_of_the_highest_filled_state_percent": {"Au 5d": 52, "C 2p": 8, "N 2p": 4, "Ni 3d": 2, "the rest": 33}, "shares_of_the_lowest_empty_state_percent": {"N 2p": 28, "C 2p": 24, "Ni 3d": 4, "H 1s": 2, "Au 5d": 1, "the rest": 42}}, "ground_state": {"method": "r²SCAN+rVV10", "program": "our DFT code", "energy_above_hull_meV_per_atom": 177, "magnetic_order": "antiferromagnetic", "kind_of_order_is_decided_in_this_method": false}, "notes_on_the_results": {"notes": ["The rest of the states lies in shells that aren't named, such as most elements' outer s, or in no orbital, as between the atoms. At the conduction-band bottom it is so large that the named shells are a poor description. Most metals' empty p shells aren't projected on, so their neighbours' counts and shares take in part of that weight.", "The remaining notes are on the crystal's structure and ground state.", "Its volume ends 5% smaller than in the measured structure from which it began.", "The magnetic order is undecided, since the lowest states are too close to rank with confidence.", "The gap depends on the order: in r²SCAN+rVV10 and on the same k-points, another state, with a net moment of 2.0 μB per formula unit, has a gap that is 0.06 eV narrower."]}, "run_times": {"this_property": ["Our DFT code, r²SCAN+rVV10 single point with density of states (38 atoms, 45 k-points, 490-point k-mesh for the density of states, spin-polarised): 18 min on 16 vCPUs (AMD EPYC)."]}}